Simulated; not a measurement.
{"formula": "SrMgCu2H6", "space_group": "C2/c", "property": "Bader charges", "method": {"name": "r²SCAN, with Bader's analysis of the density", "program": "our DFT code", "known_error": "In our tests on over 100 crystals, our DFT code's and VASP's mean charges of an element differed by 0.01 e in the median, and by about 0.3 e at most, in perchlorates, where our DFT code's match a calculation with all the electrons."}, "notes": ["Sites are numbered by element in the order of the structure's list, and are given only where an element's atoms differ by 0.05 e or more.", "A Bader charge is not an oxidation state: in a salt it's usually smaller, and in an alloy it also counts how the atoms share the space.", "Our own script averages the atoms' charges, and gives any maximum of the density on a bond between two like atoms of a non-metal or metalloid to those atoms.", "The remaining notes are on the crystal's structure and ground state.", "The gap in r²SCAN is typically 20 to 30% too narrow, by our tests."], "structure": {"cell": {"a": 8.697, "b": 9.398, "c": 5.415, "beta": 105.44}, "sites": [["Sr", "4e", 0, 0.1735, 0.25], ["Mg", "4e", 0, 0.5941, 0.25], ["Cu", "8f", 0.2279, 0.0915, 0.8077], ["H", "8f", 0.0813, 0.4053, 0.1161], ["H", "8f", 0.1521, 0.2456, 0.6993], ["H", "8f", 0.1649, 0.0117, 0.038]], "relaxed_in": "r²SCAN", "starting_structure": "a calculated one from the Alexandria database"}, "values": {"mean_charges_e": {"Sr": 1.5, "Mg": 1.68, "Cu": 0.21, "H": -0.6}, "charges_of_unlike_sites_e": {"H1": -0.7, "H2": -0.62, "H3": -0.49}, "mean_basin_volumes_Å3": {"Sr": 17.9, "Mg": 5.9, "Cu": 15.9, "H": 8.5}}, "ground_state": {"method": "r²SCAN", "program": "our DFT code", "energy_above_hull_meV_per_atom": 45, "magnetic_order": "none"}, "run_times": {"this_property": ["Our DFT code, r²SCAN single point with Bader charges (20 atoms, 200 k-points): 12 s on 16 vCPUs (Intel Xeon)."]}}